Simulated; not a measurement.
{"material": "Ag(001) on B-ended Ta₂B(001) (CuAl₂ structure)", "family": "metal films on borides", "design": {"metal": "Ag(001)", "substrate": "Ta2B(001):B"}, "interface": "Ag(001) on B-ended Ta₂B(001) (CuAl₂ structure)", "metal_structure": "fcc", "model": "A clean film on a clean face, at 0 K. It is strained to a common cell with at least six of its atoms to a layer, and never to a smaller one or a multiple of that, even where the two lattices match, so it usually meets the face at many different sites. The work of adhesion is the work to part them, or twice the metal's surface energy if that is less. The contact angle follows from it by the Young–Dupré equation.", "method": "r²SCAN+rVV10 with PAW at 450 eV, in the DFT code. The learned potential PET-MAD searched for the face's reconstruction and the film's placing, and DFT relaxed the lowest that it found, with the ceramic's lower half held and the film's outer layers rigid. There is no dipole correction. Each material's crystal and surface energy, and an insulator's band edges, were calculated once beforehand, and aren't among this design's timed runs.", "check_against_measurements": {"summary": "The work of adhesion was compared with published wetting, mostly read at second hand (Samsonov 1973, Passerone 2006 and 2007, and others). Nearly all is of liquid drops, whose works were divided by 0.78, the median ratio of the liquids' measured tensions to the calculated surface energies. On 18 pairs, changes were 1.21 J/m² off, against 1.36 for predicting none. All 18 were calculated to wet fully, though 13 were measured at over 90°, perhaps on oxidised faces. Each value is then twice the metal's surface energy, whatever the substrate. With one disputed pair, Cu on TiB₂, the method is no better than predicting no change. The height is unchecked. Those pairs are all on TiB₂, ZrB₂ and HfB₂, so the other borides are unchecked, as are films of Sb, Bi and compounds.", "properties": {"work of adhesion": {"bar": "missed, with an error in a change of 1.21 J/m² where at most 0.45 was allowed, and 55% of signs right where 80% were needed", "least_change_taken_as_resolved": "1.3 J/m²"}}}, "known_limit": "The work to part is the strained film's, while the metal's surface energy is the unstrained one. The contact angle, the cap on the work of adhesion and any interface energy therefore mix the two, and may be biased where the strain changes the film's area by over 5%, as it does in this cell. The size of that bias wasn't calculated.", "warnings": ["This face's ending names its highest atoms, or an ionic crystal's highest cation, which needn't make up its whole outer plane."], "caution": "Some of these results are doubtful; see the notes after them.", "work_of_adhesion_J_per_m2": 2.59, "work_to_part_J_per_m2": 2.8, "work_to_part_before_sides_relax_J_per_m2": 2.87, "work_to_part_by_PET_MAD_J_per_m2": 2.29, "given_back_as_sides_relax_J_per_m2": {"film": 0.03, "ceramic": 0.04}, "contact_angle_degrees": 0, "metal_surface_energy_J_per_m2": 1.29, "ceramic_surface_energy_mean_of_both_faces_J_per_m2": 3.34, "first_layer_above_highest_ceramic_atom_angstrom": 1.77, "first_layer_to_nearest_ceramic_atom": {"Ag–Ta": {"least_angstrom": 2.91, "mean_angstrom": 2.99, "film_atoms": 9, "film_atoms_near_the_least": 8, "near_means_within_angstrom": 0.35}, "Ag–B": {"least_angstrom": 2.15, "mean_angstrom": 2.46, "film_atoms": 9, "film_atoms_near_the_least": 5, "near_means_within_angstrom": 0.35}}, "in_the_top_angstrom_of_a_cell_of_the_bare_face": "2 B and 4 Ta", "area_angstrom2": 66.7, "film_principal_strains": [-0.0553, -0.0553], "angle_as_laid_between_film_shortest_in_plane_bond_and_face_shortest_repeat_degrees": 45.0, "k_mesh": [3, 3, 1], "crystals": ["Ta₂B is indexed in I4/mcm, with a = 5.775 Å, c = 4.853 Å, as DFT relaxed it. It started from the Crystallography Open Database's entry 1511330, which PET-MAD relaxed first."], "structure_relaxed_by_PET_MAD": {"cell_angstrom": [[5.775, 5.775, 0.0], [-5.775, 5.775, 0.0], [0.0, 0.0, 27.459]], "elements": ["Ta", "Ta", "Ta", "Ta", "Ta", "Ta", "Ta", "Ta", "B", "B", "B", "B", "Ta", "Ta", "Ta", "Ta", "Ta", "Ta", "Ta", "Ta", "B", "B", "B", "B", "Ta", "Ta", "Ta", "Ta", "Ta", "Ta", "Ta", "Ta", "B", "B", "B", "B", "Ta", "Ta", "Ta", "Ta", "Ta", "Ta", "Ta", "Ta", "B", "B", "B", "B", "Ag", "Ag", "Ag", "Ag", "Ag", "Ag", "Ag", "Ag", "Ag", "Ag", "Ag", "Ag", "Ag", "Ag", "Ag", "Ag", "Ag", "Ag", "Ag", "Ag", "Ag", "Ag", "Ag", "Ag", "Ag", "Ag", "Ag", "Ag", "Ag", "Ag", "Ag", "Ag", "Ag", "Ag", "Ag", "Ag"], "positions_angstrom": [[-0.946, 7.709, 5.5], [-0.946, 1.934, 5.5], [0.947, 3.842, 5.5], [0.947, 9.617, 5.5], [-3.841, 6.723, 5.5], [1.934, 6.723, 5.5], [3.841, 4.83, 5.501], [-1.934, 4.83, 5.501], [2.888, 2.888, 6.632], [-2.887, 2.888, 6.632], [0.0, 0.001, 6.638], [0.0, 5.776, 6.638], [1.92, 4.808, 7.89], [-3.855, 4.808, 7.89], [-0.968, 9.631, 7.889], [-0.968, 3.856, 7.889], [-1.92, 6.743, 7.889], [3.855, 6.743, 7.889], [0.968, 1.92, 7.89], [0.968, 7.696, 7.89], [0.0, 0.0, 9.082], [-0.0, 5.775, 9.082], [2.888, 2.888, 9.082], [-2.888, 2.888, 9.082], [-0.967, 7.685, 10.341], [-0.977, 1.918, 10.349], [0.965, 3.867, 10.341], [0.977, 9.637, 10.35], [-3.867, 6.743, 10.342], [1.914, 6.754, 10.35], [3.866, 4.811, 10.34], [-1.916, 4.799, 10.352], [-2.889, 8.663, 11.585], [2.887, 8.663, 11.654], [-0.001, 0.002, 11.64], [-0.001, 5.776, 11.642], [1.931, 4.815, 12.785], [-3.87, 4.8, 12.792], [-0.964, 9.619, 12.783], [-0.979, 3.87, 12.794], [-1.931, 6.743, 12.788], [3.869, 6.755, 12.792], [0.964, 1.932, 12.791], [0.977, 7.681, 12.794], [-0.0, -0.003, 13.525], [-0.0, 5.773, 13.527], [2.888, 2.891, 13.39], [2.887, 8.663, 13.583], [3.512, 10.573, 15.287], [4.79, 8.041, 15.283], [1.283, 12.185, 15.41], [0.985, 9.287, 15.283], [2.266, 6.763, 15.287], [-1.309, 10.897, 15.393], [5.131, 12.851, 15.403], [6.416, 10.257, 15.403], [2.875, 14.426, 15.54], [3.118, 12.511, 17.624], [4.928, 10.503, 17.747], [6.705, 8.422, 17.618], [1.081, 10.686, 17.748], [2.914, 8.673, 17.518], [4.696, 6.614, 17.736], [-0.962, 8.914, 17.616], [0.867, 6.878, 17.744], [2.627, 4.823, 17.61], [2.891, 10.594, 19.921], [4.816, 8.669, 19.921], [0.966, 12.519, 19.921], [0.966, 8.669, 19.921], [2.891, 6.744, 19.921], [-0.959, 10.594, 19.921], [4.816, 12.519, 19.921], [6.742, 10.594, 19.921], [2.891, 14.444, 19.921], [2.891, 12.52, 21.958], [4.816, 10.594, 21.958], [6.742, 8.669, 21.958], [0.966, 10.594, 21.958], [2.891, 8.669, 21.958], [4.816, 6.744, 21.958], [-0.959, 8.669, 21.958], [0.966, 6.744, 21.958], [2.891, 4.819, 21.958]]}, "structure_relaxed_by_DFT": {"cell_angstrom": [[5.775, 5.775, 0.0], [-5.775, 5.775, 0.0], [0.0, 0.0, 27.459]], "elements": ["Ta", "Ta", "Ta", "Ta", "Ta", "Ta", "Ta", "Ta", "B", "B", "B", "B", "Ta", "Ta", "Ta", "Ta", "Ta", "Ta", "Ta", "Ta", "B", "B", "B", "B", "Ta", "Ta", "Ta", "Ta", "Ta", "Ta", "Ta", "Ta", "B", "B", "B", "B", "Ta", "Ta", "Ta", "Ta", "Ta", "Ta", "Ta", "Ta", "B", "B", "B", "B", "Ag", "Ag", "Ag", "Ag", "Ag", "Ag", "Ag", "Ag", "Ag", "Ag", "Ag", "Ag", "Ag", "Ag", "Ag", "Ag", "Ag", "Ag", "Ag", "Ag", "Ag", "Ag", "Ag", "Ag", "Ag", "Ag", "Ag", "Ag", "Ag", "Ag", "Ag", "Ag", "Ag", "Ag", "Ag", "Ag"], "positions_angstrom": [[-0.946, 7.709, 5.5], [-0.946, 1.934, 5.5], [0.947, 3.842, 5.5], [0.947, 9.617, 5.5], [-3.841, 6.723, 5.5], [1.934, 6.723, 5.5], [3.841, 4.83, 5.501], [-1.934, 4.83, 5.501], [2.888, 2.888, 6.632], [-2.887, 2.888, 6.632], [0.0, 0.001, 6.638], [0.0, 5.776, 6.638], [1.92, 4.808, 7.89], [-3.855, 4.808, 7.89], [-0.968, 9.631, 7.889], [-0.968, 3.856, 7.889], [-1.92, 6.743, 7.889], [3.855, 6.743, 7.889], [0.968, 1.92, 7.89], [0.968, 7.696, 7.89], [0.0, 0.0, 9.082], [0.0, 5.775, 9.082], [2.888, 2.888, 9.082], [-2.888, 2.888, 9.082], [-0.957, 7.691, 10.304], [-0.967, 1.926, 10.314], [0.957, 3.86, 10.304], [0.966, 9.625, 10.315], [-3.86, 6.732, 10.304], [1.925, 6.742, 10.315], [3.859, 4.818, 10.304], [-1.926, 4.809, 10.315], [-2.888, 8.662, 11.501], [2.887, 8.663, 11.588], [-0.0, 0.0, 11.575], [-0.0, 5.775, 11.575], [1.95, 4.823, 12.732], [-3.858, 4.812, 12.733], [-0.952, 9.6, 12.73], [-0.964, 3.857, 12.732], [-1.951, 6.728, 12.731], [3.857, 6.739, 12.732], [0.952, 1.951, 12.733], [0.962, 7.693, 12.732], [-0.001, -0.0, 13.437], [-0.001, 5.776, 13.437], [2.888, 2.887, 13.293], [2.887, 8.662, 13.509], [3.514, 10.575, 15.216], [4.795, 8.035, 15.214], [1.297, 12.184, 15.308], [0.976, 9.291, 15.218], [2.257, 6.755, 15.214], [-1.313, 10.909, 15.301], [5.135, 12.856, 15.306], [6.41, 10.246, 15.303], [2.881, 14.433, 15.44], [3.121, 12.504, 17.5], [4.919, 10.488, 17.631], [6.72, 8.43, 17.499], [1.076, 10.688, 17.635], [2.897, 8.667, 17.386], [4.704, 6.632, 17.628], [-0.955, 8.907, 17.496], [0.861, 6.862, 17.632], [2.644, 4.832, 17.494], [2.891, 10.596, 19.776], [4.816, 8.671, 19.776], [0.966, 12.521, 19.776], [0.966, 8.671, 19.776], [2.891, 6.746, 19.776], [-0.959, 10.596, 19.776], [4.816, 12.521, 19.776], [6.741, 10.596, 19.776], [2.891, 14.446, 19.776], [2.891, 12.521, 21.814], [4.816, 10.596, 21.814], [6.741, 8.671, 21.814], [0.966, 10.596, 21.814], [2.891, 8.671, 21.814], [4.816, 6.746, 21.814], [-0.959, 8.671, 21.814], [0.966, 6.746, 21.814], [2.891, 4.82, 21.814]]}, "work_of_adhesion_is_capped": "The calculated work to part is larger than the metal's own work of cohesion, so the work of adhesion is the latter. The work to part is the interface's, and a margin of under about 0.1 J/m² doesn't settle which would break first.", "notes_on_the_results": {"warnings": ["The first layer's atoms have moved sideways against one another by 0.5 Å in rms, so that layer has turned or rearranged under the rest of the film, and the results are for that structure. In PET-MAD this placing takes 2.29 J/m² to part, against a median of 2.29 for all 16."]}, "run_times": ["search of a film's placings with PET-MAD (84 atoms): 66 s on 16 vCPUs (AMD EPYC).", "r²SCAN+rVV10 relaxation of a slab, 5 runs (36 to 84 atoms): 34 to 413 s each on 16 vCPUs (AMD EPYC, Intel Xeon)."]}